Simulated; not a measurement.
{"formula": "AgGeO3", "space_group": "Pmma", "property": "band gap and magnetic moments under pressure", "method": {"name": "r²SCAN+rVV10, from cells of slightly less and more volume with the shape and atoms relaxed, at 0 K", "program": "dft", "known_error": "In our tests of r²SCAN on nine mostly stiff crystals without moments, the gap's dE/d ln V was on average 1.0 eV from the measured one and its dE/dP 7 meV per GPa, though a soft crystal's error per GPa can be many times that, and those tests say nothing of a magnet's slopes."}, "notes": ["Its molecules, chains or layers are only weakly bound to one another, so the modulus, and any slope per GPa, is rough.", "The remaining notes are on the crystal's structure and ground state.", "Without a U, the gap in r²SCAN+rVV10 of a compound with moments on an open d shell can be several times too narrow.", "r²SCAN+rVV10 can choose the wrong magnetic order, or give one to a crystal that really has none."], "caution": "Some of these results are doubtful; see the notes after them.", "structure": {"cell": {"a": 10.714, "b": 3.172, "c": 3.759}, "sites": [["Ag", "2a", 0, 0, 0], ["Ge", "2f", 0.25, 0.5, 0.4265], ["O", "2e", 0.25, 0, 0.6547], ["O", "4j", 0.1094, 0.5, 0.19]], "relaxed_in": "r²SCAN+rVV10", "starting_structure": "a calculated one from the Alexandria database"}, "values": {"gap_slope_with_pressure_meV_per_GPa": -37.4, "gap_slope_with_log_volume_eV": 1.11, "least_direct_gap_slope_with_log_volume_eV": 0.59, "log_moment_slope_with_log_volume": 0.64, "hydrostatic_bulk_modulus_GPa": 29.7}, "ground_state": {"method": "r²SCAN+rVV10", "program": "dft", "energy_above_hull_meV_per_atom": 145, "band_gap_eV": 0.68, "magnetic_order": "antiferromagnetic"}, "notes_on_the_results": {"notes": ["With 2% less and more volume (steps of 0.02 in ln V), and the shape and atoms relaxed, in the same magnetic order, the pressure changes by +0.64 and −0.54 GPa, which is a bulk modulus of 29.7 GPa. Each 1% of volume changes a by −0.17%, b by −0.12% and c by 1.29%.", "The r²SCAN+rVV10 gap changes by −22 meV when squeezed and by +22 meV when stretched, so dE/d ln V is 1.11 eV and dE/dP is −37.4 meV per GPa.", "The least direct gap changes by −12 meV when squeezed and by +11 meV when stretched, so its dE/d ln V is 0.59 eV and its dE/dP is −20.0 meV per GPa.", "The integral of the spin density's size, which is 0.14 μB per atom, changes by −1.34% when squeezed and by +1.24% when stretched, so d ln m/d ln V is 0.64.", "A slope of under 1 eV in the volume is within the method's error, so even its sign is unsure.", "The remaining notes are on the crystal's structure and ground state.", "The crystal's relaxation moved far from the starting structure.", "Started from a learned potential's guess instead, DFT relaxes the crystal into another form, with space group Pmma and 12.67 Å³ per atom, which is 10 meV per atom lower.", "Another structure of this formula, one from the Materials Project in space group Pmma too but with its atoms arranged differently, lies 40 meV per atom below the crystal."]}, "run_times": {"this_property": ["r²SCAN+rVV10 relaxation in a fixed cell, 6 runs (20 atoms, 150 k-points, spin-polarised): from 15 s (1 step) to 34 s (4 steps) on 16 vCPUs, summing to 2.2 min.", "r²SCAN+rVV10 single point with band energies, 3 runs (20 atoms, 150 k-points, bands at 37 k-points, spin-polarised): 18 to 22 s each on 16 vCPUs (Intel Xeon), summing to 60 s.", "Together these used 51 vCPU-minutes."]}}